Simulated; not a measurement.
{"formula": "CrGeWO6", "space_group": "P4_2nm", "property": "surface energy and band edges", "of": {"face": "(1 1 0)", "termination": "O (out of 3 O), with 2 O (out of 3 O) at 0.68 Å and Cr2Ge2W2O6 at 1.94 Å beneath it as cut"}, "method": {"name": "r²SCAN+U (U = 1 eV on Cr and 3 eV on W) on a slab", "program": "dft", "known_error": "Magnets with a gap are untested, and on ten faces of other crystals ionisation energies were on average 0.8 eV too low in r²SCAN and 0.4 eV off in HSE06, and up to 1.7 and 1.1 too low. No slab in those tests had a U."}, "notes": ["The slab was started in the crystal's magnetic order, and no other was tried at the face.", "The band edges are the crystal's own, and leave out the face's states in the gap.", "The moments are sizes, for each element's outermost atoms, however deep those lie. Each is within a sphere whose radius is about 0.4 of its atom's shortest bond, so a change in that bond at the face changes the value by that alone.", "The cut isn't flat, but goes round some atoms.", "The cut breaks 7.0 Cr–O (1.97 to 2.01 Å) and 7.0 Ge–O (1.89 to 1.91 Å) bonds per nm², for the two new faces together.", "The slab is bare and stoichiometric. A learned potential (PET-OMat) chose its cut and starting positions, from which r²SCAN+U relaxed it, with its middle held. A reconstruction may have been missed.", "The values leave out spin–orbit coupling.", "The remaining notes are on the crystal's structure and ground state.", "The gap in r²SCAN+U may be too narrow, but a U on Mo or W can also open a gap in a crystal that is really a metal.", "The magnetic orders were compared without spin–orbit coupling, which is strong on W, and can change which is lowest.", "r²SCAN+U can choose the wrong magnetic order, or give one to a crystal that really has none."], "caution": "Some of these results are doubtful; see the notes after them.", "values": {"surface_energy_J_per_m2": 1.23, "ionisation_energy_eV": 7.11, "electron_affinity_eV": 4.93, "gap_at_face_eV": 1.01, "filled_surface_states_above_valence_top_eV": 0.97, "empty_surface_states_below_conduction_bottom_eV": 0.2, "tensile_surface_stress_averaged_over_directions_N_per_m": 1.0, "outer_atoms_move_out_from_slab_middle_A": {"O": 0.11}, "moment_within_spheres_of_topmost_atoms_μB": {"Cr": {"least": 2.34, "greatest": 2.97}, "W": {"least": 0, "greatest": 0.32}}, "their_moment_within_spheres_in_the_crystal_μB": {"Cr": 2.41, "W": 0.47}}, "structure": {"cell": {"a": 4.509, "c": 9.015}, "sites": [["Cr", "2a", 0, 0, 0], ["Ge", "2a", 0, 0, 0.3355], ["W", "2a", 0, 0, 0.6686], ["O", "4c", 0.1912, 0.1912, 0.4971], ["O", "4c", 0.1955, 0.1955, 0.1752], ["O", "4c", 0.204, 0.204, 0.8361]], "relaxed_in": "r²SCAN+U (U = 1 eV on Cr and 3 eV on W)", "starting_structure": "a calculated one from the Alexandria database", "slab": {"atoms": 108, "thickness_A": 19.1, "surface_cell": {"a": 6.38, "b": 9.02, "gamma": 90.0}}}, "ground_state": {"method": "r²SCAN+U", "program": "dft", "energy_above_hull_meV_per_atom": 0, "magnetic_order": "antiferromagnetic"}, "notes_on_the_results": {"notes": ["A calculation of the band edges in HSE06 failed.", "In the slab's middle, the orbitals that have a U started from the crystal's own filling. Near its faces they went on from a thinner slab's, which had started from that too. The free atoms were slightly shaken. Some or all of the outer Cr and W ions ended in another filling than the crystal's. The outer ions' other fillings weren't searched, and one may lie lower.", "Another cut of this face gives 1.34 J/m²."]}, "run_times": {"this_property": ["The learned potential PET-OMat, first guess at the structure, which DFT may not use (18 atoms): 7 s on 4 vCPUs (AMD EPYC).", "The learned potential PET-OMat, screening and relaxations of candidate slabs, 4 runs: from 53 s (at most 96 atoms, 1 face) to 5.9 min (at most 96 atoms, 10 faces) on 16 vCPUs, summing to 15 min.", "r²SCAN+U relaxation in a fixed cell, 13 runs (spin-polarised): from 29 s (18 atoms, 96 k-points, 6 steps) to 84 min (108 atoms, 32 k-points, cell with vacuum, 27 steps) on 16 vCPUs, summing to 1.9 h.", "r²SCAN+U relaxation in a fixed cell (36 atoms, 576 k-points, spin-polarised, 7 steps): 9.6 min on 32 vCPUs (Intel Xeon).", "r²SCAN+U single point, 2 runs (18 atoms, spin-polarised): 47 s (96 k-points) and 55 s (90 k-points) on 4 vCPUs (Intel Xeon).", "r²SCAN+U single point, 15 runs (spin-polarised): from 20 s (18 atoms, 220 k-points) to 9.6 min (72 atoms, 72 k-points, cell with vacuum) on 16 vCPUs, summing to 47 min.", "r²SCAN+U single point, 2 runs (108 atoms, 72 k-points, spin-polarised, cell with vacuum): 15 to 28 min each on 32 vCPUs (Intel Xeon).", "r²SCAN+U single point with band energies, 3 runs (spin-polarised, cell with vacuum): from 5.6 min (90 atoms, 15 k-points, bands at 22 k-points) to 13 min (108 atoms, 20 k-points, bands at 17 k-points) on 16 vCPUs (Intel Xeon), summing to 28 min.", "r²SCAN+U single point with band energies (18 atoms, 75 k-points, bands at 1 k-point, spin-polarised): 38 s on 4 vCPUs (Intel Xeon).", "HSE06 single point with band energies, 2 runs (18 atoms, 75 k-points, bands at 6 k-points, spin-polarised): 51 to 76 s each on 16 vCPUs.", "PBEsol+U single point, 2 runs (18 atoms, 18 k-points, spin-polarised): 12 to 13 s each on 4 vCPUs (AMD EPYC).", "PBEsol+U search for the lowest filling of the orbitals (18 atoms, 18 k-points, spin-polarised, light settings): 60 s on 4 vCPUs (AMD EPYC).", "HSE06 single point, unfinished, 3 runs (72 atoms, spin-polarised, cell with vacuum): from 6.7 h (6 k-points) to 20 h (4 k-points) on 16 vCPUs (Intel Xeon), summing to 36 h.", "HSE06 single point (54 atoms, 6 k-points, spin-polarised, cell with vacuum): 25 min on 16 vCPUs (AMD EPYC).", "Together these used 659 vCPU-hours.", "These runs were for 4 cuts of its faces together."]}}